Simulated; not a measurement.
{"formula": "PrNi2P2", "space_group": "I4/mmm", "property": "surface energy and work function", "of": {"face": "(0 0 1)", "termination": "half a plane of Pr, with P at 1.26 Å beneath it as cut"}, "method": {"name": "r²SCAN on a slab", "program": "our DFT code", "known_error": "In our r²SCAN tests, work functions were 0.2 eV too low on average and up to 0.7 (37 faces of 16 crystals), and five elements' mean surface energies within 21% of measurement; compounds' are untested."}, "notes": ["The slab has no spin, so any moment that Ni would take up at the face is left out.", "The surface stress is rough: in our test on one face of a metal, it went from 0.8 to 1.9 N/m with the mesh and the thickness.", "The cut leaves half of one plane on each side, and a face that ends in a whole plane can have very different values.", "The cut breaks 25.5 Pr–Ni (3.11 Å), 25.5 Pr–P (3.07 Å) and 6.4 P–P (2.52 Å) bonds per nm², for the two new faces together.", "The slab is bare and stoichiometric. A learned potential (PET-OMat) chose its cut and starting positions, from which r²SCAN relaxed it. A reconstruction may have been missed, and no other thickness was tried.", "The remaining notes are on the crystal's structure and ground state.", "Pr is calculated as trivalent, with its 4f electrons held in the core, so their moment and levels are left out. Its PAW file is pslibrary's, regenerated with an added f projector that was set by agreement with VASP."], "values": {"surface_energy_J_per_m2": 1.29, "work_function_eV": 2.15, "tensile_surface_stress_averaged_over_directions_N_per_m": 1.7, "outer_atoms_move_out_from_slab_middle_A": {"Pr": -0.22}}, "structure": {"cell": {"a": 3.961, "c": 9.574}, "sites": [["Pr", "2a", 0, 0, 0], ["Ni", "4d", 0, 0.5, 0.25], ["P", "4e", 0, 0, 0.3682]], "relaxed_in": "r²SCAN", "starting_structure": "a calculated one from the Materials Project", "slab": {"atoms": 30, "thickness_A": 14.4, "surface_cell": {"a": 3.96, "b": 7.92, "gamma": 90.0}}}, "ground_state": {"method": "r²SCAN", "program": "our DFT code", "energy_above_hull_meV_per_atom": 1, "magnetic_order_without_4f_moments": "none"}, "run_times": {"this_property": ["The learned potential PET-OMat, first guess at the structure, which DFT may not use (5 atoms): 8 s on 4 vCPUs (Intel Xeon).", "The learned potential PET-OMat, screening and relaxations of candidate slabs, 3 runs (at most 112 atoms): from 26 s (1 face) to 2.2 min (12 faces) on 16 vCPUs, summing to 3.1 min.", "Our DFT code, r²SCAN relaxation in a fixed cell, 3 runs (cell with vacuum): from 27 s (20 atoms, 100 k-points, 5 steps) to 80 s (30 atoms, 50 k-points, 6 steps) on 16 vCPUs (AMD EPYC), summing to 2.4 min.", "Our DFT code, r²SCAN single point, 4 runs: from 18 s (10 atoms, 1,372 k-points) to 60 s (30 atoms, 98 k-points, cell with vacuum) on 16 vCPUs (AMD EPYC), summing to 2.7 min.", "Our DFT code, r²SCAN single point, 2 runs (5 atoms): 36 s (3,528 k-points) and 49 s (2,646 k-points) on 4 vCPUs (AMD EPYC).", "Together these used 2.3 vCPU-hours.", "These runs were for 3 cuts of its faces together."]}}